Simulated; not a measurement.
{"formula": "Ba2In6Sn3", "space_group": "P-62m", "property": "Bader charges", "method": {"name": "r²SCAN, with Bader's analysis of the density", "program": "our DFT code", "known_error": "In our tests on over 100 crystals, our DFT code's and VASP's mean charges of an element differed by 0.01 e in the median, and by about 0.3 e at most, in perchlorates, where our DFT code's match a calculation with all the electrons."}, "notes": ["A Bader charge is not an oxidation state: in a salt it's usually smaller, and in an alloy it also counts how the atoms share the space.", "Our own script averages the atoms' charges, and gives any maximum of the density on a bond between two like atoms of a non-metal or metalloid to those atoms.", "Electrons between the atoms, as in an electride, count as an atom's unless the density has a maximum there.", "The values leave out spin–orbit coupling.", "The remaining notes are on the crystal's structure and ground state.", "r²SCAN puts grey tin, the reference for Sn, about 0.1 eV per atom too far below white tin, the metal (against the real difference in Mehl et al., arXiv:2010.07168). So a metal's formation energy can be about 0.1 eV too high for each Sn atom, as our fit to measured intermetallics also finds, with a wide scatter. That changes its energy above the hull only where elemental Sn is a competing phase."], "values": {"mean_charges_e": {"Ba": 1.25, "In": -0.06, "Sn": -0.72}, "mean_basin_volumes_Å3": {"Ba": 30.7, "In": 29.5, "Sn": 36.4}}, "structure": {"cell": {"a": 9.262, "c": 4.682}, "sites": [["Ba", "2c", "1/3", "2/3", 0], ["In", "3f", 0.1891, 0, 0], ["In", "3g", 0.7119, 0, 0.5], ["Sn", "3g", 0.3899, 0, 0.5]], "relaxed_in": "r²SCAN", "starting_structure": "a calculated one from the Alexandria database"}, "ground_state": {"method": "r²SCAN", "program": "our DFT code", "energy_above_hull_meV_per_atom": 114, "magnetic_order": "none"}, "run_times": {"this_property": ["Our DFT code, r²SCAN single point with Bader charges (11 atoms, 396 k-points): 75 s on 4 vCPUs (Intel Xeon)."]}}